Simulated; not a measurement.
{"formula": "ZrTiSbAs", "space_group": "P-3m1", "property": "optical response and colour of a metal", "method": {"name": "r²SCAN", "program": "dft", "known_error": "In our tests on 21 metals, its reflectance near 633 nm missed the measured one by 4 percentage points in the median, but by 19 to 28 in copper, TiN and AuAl₂, and in an earlier test by 38 in VN."}, "notes": ["The spectrum is that of independent particles, without local fields or spin–orbit coupling. The free electrons' damping isn't calculated, but taken as 0.1 eV. The transitions between bands are smeared by 0.1 eV, and their lifetimes, which would smooth peaks and dips, are left out.", "A reflectance is a flat surface's at normal incidence, and the colour is that of its mirror reflection in daylight. They and ε are means over polarisations. The film is free-standing and has that mean ε, and the sunlight is AM1.5G. The sphere is far smaller than the wavelength, and a value for a range is a mean over photon energy.", "The lowest plasmon is taken as the first energy at which ε₁ rises through zero with an ε₂ under 2, or under 5 if that zero is sharp. The strongest peak of energy loss can lie far higher. Over 8 eV ε₁ often grazes zero, so the plasmon can be many eV wide, and another zero could have counted. Its energy hasn't been tested against measurement."], "values": {"unscreened_plasma_energy_of_free_electrons_eV": 2.31, "least_unscreened_plasma_energy_over_polarisations_eV": 1.93, "polarisation_of_plasmon_and_onset": "across c", "lowest_plasmon_eV": 17.94, "interband_onset_eV": null, "reflectance_percent": {"450 nm": 48, "550 nm": 47, "633 nm": 50, "650 nm": 50}, "permittivity_at_633_nm": {"ε1": 3.1, "ε2": 19}, "interband_ε2": {"0.5 eV": 52, "0.75 eV": 40, "1 eV": 34, "1.25 eV": 25, "1.5 eV": 21, "2 eV": 18, "3 eV": 16, "5 eV": 9.2}, "colour_CIELAB": {"L*": 75, "a*": 2, "b*": 0, "C*": 2}, "sunlight_absorbed_by_an_opaque_piece_percent": 47, "daylight_through_a_10_nm_film_percent": 27, "width_of_hyperbolic_range_eV": 0.0, "absorption_of_a_small_sphere_in_water_um2_per_um3": {"400 to 700 nm": 13, "700 to 1350 nm": 5.7}, "mean_interband_ε2_from_800_to_2500_nm": 33}, "structure": {"cell": {"a": 3.845, "c": 12.977}, "sites": [["Zr", "2d", "1/3", "2/3", 0.1143], ["Ti", "2d", "1/3", "2/3", 0.4002], ["Sb", "2d", "1/3", "2/3", 0.7355], ["As", "1a", 0, 0, 0], ["As", "1b", 0, 0, 0.5]], "relaxed_in": "r²SCAN", "starting_structure": "a calculated one from the Open Quantum Materials Database"}, "ground_state": {"method": "r²SCAN", "program": "dft", "energy_above_hull_meV_per_atom": 10, "magnetic_order": "none"}, "notes_on_the_results": {"notes": ["The free electrons' plasma energy is 2.31 eV (2.5 across c and 1.9 along c). The plasmon is given for light polarised across c, where the crystal conducts best. That polarisation's ε₁ first rises through zero at 0.56 eV, but with an ε₂ of 50 that is too damped to count as a plasmon. The lowest zero that is sharp, or has little loss, is the plasmon at 17.94 eV.", "For light polarised across c, the ε₂ of the transitions between bands is already over 1 at 0.3 eV, the lowest energy that is looked at, so no onset is given. A clear window, in which it stays under 1 just above the plasmon, is looked for only where the plasmon lies under 5 eV.", "At 633 nm, by axis, ε is 6.6 + 15i across c and −3.8 + 27i along c. Depending on the polarisation, it reflects 44% across c and 61% along c, a contrast of 17 points.", "The absorption of a small sphere of it in water has no strong, clear peak between 0.5 and 5 eV, but rises to 51 μm² per μm³ by 5 eV. The sphere's plasmon needs ε₁ near −3.5 and a small ε₂.", "From 3.30 eV to 5.03 eV, ε₁ is negative for one polarisation and positive for another, and that is the widest of several such stretches. But to count as hyperbolic it has to be larger in size than ε₂ in both, and no such range is 0.05 eV wide. Within that stretch it comes nearest at 3.72 eV, where ε is −1.5 + 12i across c and 1.8 + 11i along c."]}, "run_times": {"this_property": ["r²SCAN single point with independent-particle optics (8 atoms, 450 k-points, 124 bands, k·p interpolation between the k-points): 86 s on 4 vCPUs (Intel Xeon)."]}}